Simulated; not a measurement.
{"material": "amorphous Hf₀.₈Sc₀.₂O₁.₉ on GaN", "family": "amorphous insulators on GaN and silicon carbide", "design": {"channel": "GaN", "host": "Hf", "guest": "Sc", "share": 0.2, "nitrogen": 0}, "what": "one cell of amorphous Hf₀.₈Sc₀.₂O₁.₉", "formula": "Hf24Sc6O57", "method": "Quenched from the melt with the learned potential PET-MAD, which also gave the vibrations, and relaxed with its cell in r²SCAN (our DFT code). The gap with vibrations is from one snapshot, so its difference from the gap at rest is noisy. A gap is at Γ. It passes over one filled level for every 20 anions, and up to as many empty ones that are spread over fewer than ten atoms. The optical permittivity is from r²SCAN in VASP.", "check_against_measurements": {"summary": "Barriers for holes were compared with 18 photoemission values from three groups, mostly of simple oxides on GaN. A change of insulator within one group's values was 0.63 eV off, against 1.03 eV for predicting no change, but among the metal oxides alone it was hardly better than predicting no change. Barriers for electrons failed the same check (1.6 eV off, no better than no change), and oxynitrides, the interface's own dipole and the other properties are unchecked.", "properties": {"barrier for holes": {"bar": "missed, with an error in a change of 0.63 eV, where 0.5 was allowed and predicting no change gives 1.03", "least_change_taken_as_resolved": "0.65 eV"}}, "failed": {"barrier for electrons": "an error in a change of 1.63 eV, against a bar of 0.50 and 1.60 for predicting no change"}}, "known_limit": "Against 12 measured cases on GaN and SiC, ten of this method's conduction edges were within about 0.8 eV, as often high as low. MgO's was about 3 eV too low, and that of an oxide of Al and Ti 1.5 eV too high. So a change in the barrier for electrons between insulators was no better than predicting none.", "caveats": ["By our own rule, a cell is partly crystallised if its cations' strongest Bragg peak is over half a perfect crystal's. Glassy ones have 0.15 to 0.4 of it, and some lie between.", "The hybrid's gaps of these glasses can miss those of real films by about 2 eV either way. Silica's is 9.9 eV against a measured 8.9 (Afanas'ev and Stesmans, 2000), and MgO's barriers on GaN are 2.3 eV for holes and 0.1 for electrons, against a measured 1.2 and 2.8 (Supardan and colleagues, 2019)."], "quench_ps": 13.8, "partly_crystallised": false, "density_g_cm3": 7.757, "optical_permittivity_zz": 4.011, "gap_ev": {"r2scan": 4.472, "hse06": 5.591, "dielectric_dependent_pbe0": 6.342, "dielectric_dependent_pbe0_with_vibrations": 6.024}, "cations": {"Hf": {"anions_around": 6.125, "median_bond_angstrom": 2.082}, "Sc": {"anions_around": 5.833, "median_bond_angstrom": 2.129}}, "largest_force_left_ev_angstrom": 0.052, "structure_from_learned_potential": {"lattice_angstrom": [[10.558, 0.0, 0.0], [0.0, 10.558, 0.0], [0.0, 0.0, 10.558]], "sites_fractional": [["O", 0.7486, 0.9643, 0.5542], ["O", 0.2204, 0.3682, 0.016], ["O", 0.5722, 0.0646, 0.7068], ["Hf", 0.2957, 0.7595, 0.8068], ["O", 0.9867, 0.9201, 0.9973], ["Hf", 0.2134, 0.6755, 0.3204], ["O", 0.588, 0.506, 0.6697], ["O", 0.7276, 0.467, 0.4555], ["O", 0.1294, 0.662, 0.742], ["Hf", 0.839, 0.3701, 0.103], ["O", 0.0243, 0.0294, 0.2119], ["O", 0.7789, 0.1049, 0.1449], ["O", 0.2209, 0.5016, 0.2598], ["Hf", 0.6084, 0.6767, 0.1064], ["O", 0.5189, 0.3229, 0.8487], ["Hf", 0.902, 0.3389, 0.7746], ["O", 0.5401, 0.103, 0.0059], ["O", 0.7726, 0.2219, 0.6847], ["Hf", 0.4638, 0.5933, 0.5429], ["Hf", 0.1435, 0.915, 0.1155], ["O", 0.9334, 0.3484, 0.2783], ["O", 0.9622, 0.8906, 0.7224], ["O", 0.5533, 0.566, 0.2482], ["O", 0.2533, 0.886, 0.2792], ["O", 0.1377, 0.6429, 0.4854], ["Sc", 0.8879, 0.0577, 0.6738], ["O", 0.0067, 0.249, 0.0507], ["Hf", 0.3543, 0.0356, 0.6449], ["O", 0.0861, 0.7354, 0.1839], ["O", 0.4252, 0.9131, 0.7988], ["O", 0.977, 0.6832, 0.9367], ["Hf", 0.9102, 0.6749, 0.1207], ["O", 0.9536, 0.1548, 0.5011], ["Hf", 0.5865, 0.4069, 0.3285], ["O", 0.7717, 0.5433, 0.1159], ["O", 0.7929, 0.2697, 0.9362], ["O", 0.9983, 0.898, 0.457], ["O", 0.6421, 0.7157, 0.5212], ["Sc", 0.119, 0.5448, 0.924], ["O", 0.697, 0.2279, 0.4047], ["O", 0.3008, 0.5908, 0.9022], ["Sc", 0.1492, 0.4877, 0.6215], ["Hf", 0.6071, 0.0915, 0.506], ["Sc", 0.5837, 0.8481, 0.6814], ["O", 0.5018, 0.8213, 0.1616], ["O", 0.228, 0.8797, 0.6573], ["O", 0.5485, 0.6032, 0.9502], ["Hf", 0.8598, 0.3209, 0.4505], ["Hf", 0.0791, 0.0646, 0.3879], ["O", 0.3839, 0.7037, 0.4048], ["Hf", 0.5995, 0.1437, 0.1853], ["Hf", 0.3193, 0.2671, 0.4257], ["Hf", 0.9028, 0.0883, 0.0127], ["O", 0.788, 0.0164, 0.864], ["O", 0.437, 0.4311, 0.445], ["Hf", 0.8053, 0.8059, 0.4488], ["O", 0.3355, 0.5041, 0.662], ["Hf", 0.7638, 0.5715, 0.6399], ["Hf", 0.4642, 0.5001, 0.8213], ["O", 0.8196, 0.749, 0.2775], ["Sc", 0.3746, 0.0148, 0.9492], ["Hf", 0.1263, 0.361, 0.1818], ["Hf", 0.8575, 0.8189, 0.8723], ["Hf", 0.0697, 0.7869, 0.6035], ["O", 0.6667, 0.3255, 0.1692], ["O", 0.0006, 0.1584, 0.8155], ["O", 0.5759, 0.0165, 0.3277], ["Hf", 0.1631, 0.224, 0.9071], ["O", 0.445, 0.187, 0.548], ["Sc", 0.4405, 0.8727, 0.3284], ["O", 0.7305, 0.744, 0.7521], ["O", 0.3008, 0.1359, 0.8052], ["O", 0.8983, 0.6883, 0.5585], ["O", 0.2373, 0.0838, 0.4953], ["Hf", 0.6358, 0.1805, 0.8432], ["O", 0.7636, 0.7777, 0.0342], ["O", 0.4768, 0.9306, 0.531], ["O", 0.2636, 0.8511, 0.9729], ["O", 0.4518, 0.7045, 0.7056], ["O", 0.2169, 0.0861, 0.0341], ["O", 0.1795, 0.3504, 0.512], ["O", 0.1812, 0.2165, 0.2934], ["O", 0.0055, 0.4948, 0.0877], ["O", 0.8176, 0.4984, 0.807], ["O", 0.0909, 0.395, 0.8015], ["O", 0.9261, 0.4259, 0.5996], ["O", 0.462, 0.2521, 0.2791]]}, "structure_after_r2scan": {"lattice_angstrom": [[10.574, 0.023, -0.04], [0.023, 10.645, 0.106], [-0.04, 0.106, 10.395]], "sites_fractional": [["O", 0.7483, 0.9656, 0.5536], ["O", 0.2256, 0.362, 0.0187], ["O", 0.5727, 0.0636, 0.7078], ["Hf", 0.2971, 0.7567, 0.8061], ["O", 0.986, 0.9209, 0.9962], ["Hf", 0.2156, 0.673, 0.3186], ["O", 0.5917, 0.5091, 0.6783], ["O", 0.7231, 0.4655, 0.4595], ["O", 0.1289, 0.6598, 0.7416], ["Hf", 0.8364, 0.3735, 0.0994], ["O", 0.0226, 0.0329, 0.2047], ["O", 0.777, 0.1092, 0.1485], ["O", 0.2227, 0.4997, 0.2616], ["Hf", 0.6077, 0.6807, 0.1078], ["O", 0.5227, 0.3225, 0.8512], ["Hf", 0.9073, 0.3351, 0.7748], ["O", 0.5405, 0.1014, 0.004], ["O", 0.7758, 0.2245, 0.6795], ["Hf", 0.4696, 0.5903, 0.5421], ["Hf", 0.1421, 0.9121, 0.1138], ["O", 0.9277, 0.3471, 0.2783], ["O", 0.9636, 0.8912, 0.72], ["O", 0.5535, 0.5726, 0.2548], ["O", 0.252, 0.8848, 0.2792], ["O", 0.1347, 0.643, 0.4826], ["Sc", 0.8891, 0.0589, 0.6741], ["O", 0.0083, 0.2519, 0.0489], ["Hf", 0.3531, 0.0333, 0.6449], ["O", 0.0849, 0.7334, 0.184], ["O", 0.4275, 0.9082, 0.8009], ["O", 0.9744, 0.6875, 0.9358], ["Hf", 0.9087, 0.6741, 0.1213], ["O", 0.9538, 0.1553, 0.4993], ["Hf", 0.5855, 0.408, 0.3265], ["O", 0.77, 0.5452, 0.1194], ["O", 0.7943, 0.2659, 0.9353], ["O", 0.9975, 0.8999, 0.4533], ["O", 0.6428, 0.7172, 0.5204], ["Sc", 0.1142, 0.5479, 0.9186], ["O", 0.6928, 0.2294, 0.403], ["O", 0.2982, 0.5885, 0.9052], ["Sc", 0.1508, 0.4869, 0.6195], ["Hf", 0.6053, 0.0906, 0.5049], ["Sc", 0.5822, 0.8448, 0.6819], ["O", 0.4984, 0.8251, 0.1573], ["O", 0.2289, 0.8768, 0.6551], ["O", 0.5462, 0.6045, 0.9532], ["Hf", 0.8554, 0.3205, 0.4535], ["Hf", 0.0775, 0.0681, 0.3851], ["O", 0.3835, 0.7036, 0.4065], ["Hf", 0.5974, 0.1491, 0.1832], ["Hf", 0.3201, 0.269, 0.423], ["Hf", 0.9059, 0.0899, 0.0214], ["O", 0.7898, 0.0187, 0.8638], ["O", 0.4392, 0.4287, 0.4474], ["Hf", 0.8041, 0.808, 0.4494], ["O", 0.3381, 0.5045, 0.6626], ["Hf", 0.7671, 0.5715, 0.6459], ["Hf", 0.4628, 0.4978, 0.8263], ["O", 0.8187, 0.7478, 0.2784], ["Sc", 0.3771, 0.0068, 0.9533], ["Hf", 0.1256, 0.3642, 0.18], ["Hf", 0.8564, 0.8252, 0.8723], ["Hf", 0.0698, 0.7872, 0.6011], ["O", 0.6638, 0.3299, 0.1638], ["O", 0.0038, 0.1573, 0.8153], ["O", 0.5709, 0.0196, 0.325], ["Hf", 0.1672, 0.2213, 0.9092], ["O", 0.443, 0.1836, 0.5463], ["Sc", 0.439, 0.8726, 0.3291], ["O", 0.7318, 0.7424, 0.754], ["O", 0.3019, 0.1309, 0.8059], ["O", 0.8985, 0.6894, 0.5608], ["O", 0.2348, 0.0837, 0.4945], ["Hf", 0.6374, 0.1787, 0.8427], ["O", 0.7618, 0.7797, 0.0349], ["O", 0.4764, 0.9303, 0.5311], ["O", 0.2601, 0.8484, 0.9716], ["O", 0.4513, 0.7029, 0.7039], ["O", 0.2206, 0.0813, 0.0371], ["O", 0.1812, 0.3519, 0.51], ["O", 0.1794, 0.2174, 0.2917], ["O", 0.0041, 0.496, 0.0858], ["O", 0.8276, 0.495, 0.8139], ["O", 0.0951, 0.3932, 0.8008], ["O", 0.9284, 0.426, 0.5987], ["O", 0.4593, 0.2571, 0.2749]]}, "run_times": ["r²SCAN and HSE06 on the channel's crystal in our DFT code (4 atoms): 11 s on 16 vCPUs (Intel Xeon).", "melt, quench and vibrations of the glass with PET-MAD, 6 runs (87 atoms): 2,039 to 2,196 s each on 4 vCPUs (AMD EPYC).", "r²SCAN relaxation of the glass in our DFT code, 6 runs (87 atoms): 123 to 295 s each on 16 vCPUs (AMD EPYC, Intel Xeon).", "levels of the glass in our DFT code, once with HSE06 and twice with dielectric-dependent PBE0, 6 runs (87 atoms): 292 to 955 s each on 16 vCPUs (AMD EPYC, Intel Xeon).", "melt and quench of the insulator on the channel with PET-MAD, 10 runs (293 atoms): 838 to 5,181 s each on 16 vCPUs (AMD EPYC, Intel Xeon).", "r²SCAN relaxation of the stack in our DFT code, 10 runs (383 atoms): 419 to 1,387 s each on 16 vCPUs (AMD EPYC, Intel Xeon)."]}